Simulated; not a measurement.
{"formula": "Cs2U2O7", "space_group": "C2/m", "property": "large polarons", "method": {"name": "r²SCAN, by Fröhlich's model and Feynman's solution of it, from the band masses, the Born charges and the vibrations at Γ", "program": "dft", "known_error": "In our tests on six simple semiconductors and halides, the electrons' coupling lay within 20% of the value that follows from measurements in five (listed by Devreese, arXiv:cond-mat/0004497) and was half of it in CuCl (whose measured phonon we took from memory), and holes, edges of d or f bands and compounds of Pb, Bi or Po weren't tested."}, "notes": ["Spin–orbit coupling is left out. Where an edge is made of the levels of U, other than s levels, it can change that carrier's mass severalfold, and the other values change with the mass.", "Masses are in electron masses, at the polar phonons' energy from each band edge, and α is the Fröhlich coupling. The model leaves out short-range forces, which can trap a carrier whatever its α.", "Here k is in the reciprocal vectors of the cell that is given.", "The remaining notes are on the crystal's structure and ground state.", "Where empty 5f levels set the gap, that in r²SCAN can be far narrower than a hybrid functional's, and we haven't tested it against measurement.", "With spin–orbit coupling a gap in r²SCAN is usually too narrow, so it needn't be nearer the real one than the gap without."], "caution": "Some of these results are doubtful; see the notes after them.", "structure": {"cell": {"a": 14.574, "b": 4.338, "c": 7.552, "beta": 113.6}, "sites": [["Cs", "4i", 0.3977, 0, 0.5846], ["U", "4i", 0.1473, 0, 0.9917], ["O", "2a", 0, 0, 0], ["O", "4i", 0.089, 0, 0.7241], ["O", "4i", 0.1997, 0, 0.2591], ["O", "4i", 0.3094, 0, 0.0044]], "relaxed_in": "r²SCAN", "starting_structure": "a calculated one from the Materials Project"}, "values": {"electron_frohlich_coupling": null, "electron_polaron_binding_meV": null, "electron_polaron_mass_m_e": null, "hole_frohlich_coupling": 6.38, "hole_polaron_binding_meV": null, "hole_polaron_mass_m_e": null, "mean_longitudinal_polar_phonon_meV": 49}, "ground_state": {"method": "r²SCAN", "program": "dft", "energy_above_hull_meV_per_atom": 7, "magnetic_order": "none"}, "notes_on_the_results": {"notes": ["ε∞ is 3.71 and ε₀ is 12.7, and 1/ε∞ − 1/ε₀, as a mean over directions, is 0.188. The longitudinal polar modes that screen most lie between 11 and 103 meV. One mean stands for them only roughly.", "Electrons, at Γ: the conductivity mass is 2.9, and α uses ⟨√m⟩² = 3.5. Summed over the polar modes, α is 6.62, and with a mean phonon of 45 meV the length √(ħ/2mω) is 4.9 Å. The polaron is bound by 343 meV, and its mass is 75. With the band's anisotropy, the coupling adds to the polaron's mass, to first order, as α = 8.88 would in a round band. By direction and band, the masses run from about 1.4 to 61 or more, so one mass stands for them only roughly. The polaron's binding and mass are unsure, since so strongly coupled a carrier may well trap itself and hop, which a large polaron's model doesn't describe. Many carriers would lie further from the edge than the band was followed, so the conductivity mass and the polaron's mass are rough. None of these numbers for the electrons counts as a value, since in r²SCAN another valley at a point near k = (0, 0, 0.33), or a flat stretch of the band, lies within 0.05 eV of their edge, and the model leaves that out.", "Holes, at Γ: the conductivity mass is 3.7, and α uses ⟨√m⟩² = 3.6. Summed over the polar modes, α is 6.38, and with a mean phonon of 49 meV the length √(ħ/2mω) is 4.7 Å. The polaron is bound by 352 meV, and its mass is 33. The polaron's binding and mass count as no value, since so strongly coupled a carrier may well trap itself and hop, which a large polaron's model doesn't describe.", "Each band within 0.12 eV of an edge is calculated out to 0.4 Å⁻¹ from it, and interpolated smoothly between the calculated directions. The conductivity mass is from the carriers' mean squared speed in those bands, by Boltzmann's weights. Their kT is set to two fifths of the phonons' energy, so that a parabolic band's current would be carried at that energy.", "For the coupling and the range of masses, a band is taken as a parabola in each direction, which understates α and the polaron's mass where it flattens further out. Where it doesn't reach the phonons' energy, the parabola is fitted where it comes nearest to that, and is rough. In the coupling, a split-off band counts by its Boltzmann factor at 300 K, or is left out if it's over 0.04 eV away and flat in some direction. A polaron's mass is the conductivity mass times the factor that Feynman's whole solution gives for the ellipsoid that best fits its band.", "The remaining notes are on the crystal's structure and ground state.", "The crystal lies 7 meV per atom above another structure of this formula, one built by analogy with a form of Ba₂U₂O₇, in space group Imma."]}, "run_times": {"this_property": ["r²SCAN DFPT Γ-point phonons, permittivity and Born charges with their ground state (11 atoms, 72 k-points, 288-point k-mesh for the field's response in a reduced basis, 480-point k-mesh for the sum of the electric susceptibility): 6.7 min on 16 vCPUs (AMD EPYC).", "r²SCAN single point with band energies (11 atoms, 48 k-points, bands at 105 k-points): 11 s on 16 vCPUs (AMD EPYC).", "r²SCAN single point with band energies, 3 runs (11 atoms, 48 k-points): from 12 s (bands at 21 k-points) to 13 s (bands at 40 k-points) on 4 vCPUs (AMD EPYC), summing to 38 s.", "Together these used 1.9 vCPU-hours."]}}